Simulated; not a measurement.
{"formula": "Ti4MnPd3", "space_group": "P4/mmm", "property": "magnetocrystalline anisotropy and orbital moments", "method": {"name": "r²SCAN with spin–orbit coupling, in the projected form, by second variation, summed by tetrahedra", "program": "dft", "known_error": "On 20 ferromagnetic metals in our tests, given their measured structures and orders, it had the measured easy direction for 16 and the anisotropy constant within a factor of two for 10, but another order can reverse its sign. r²SCAN has no unique form for spins that can tilt. On 60 random magnets with small cells, in the DFT code but with smearing, older PAW data and coarser k-meshes, the spin–orbit part in its multicollinear form, which we trust less, differed from the projected form's by a median of 21%, and had the other sign for 6. In the projected form, second variation came within 10% of self-consistent runs for 56 of the 58 of those that had both."}, "notes": ["The anisotropy is for 0 K, and includes the dipolar energy. We haven't tested the orbital moments against measurements.", "The remaining notes are on the crystal's structure and ground state.", "r²SCAN can give a metal moments that are too large, or that the real one lacks, and can choose the wrong order."], "caution": "The crystal's structure or ground state is in some doubt; see the notes after the results.", "structure": {"cell": {"a": 2.933, "c": 13.895}, "sites": [["Ti", "2g", 0, 0, 0.1037], ["Ti", "2g", 0, 0, 0.367], ["Mn", "1c", 0.5, 0.5, 0], ["Pd", "1d", 0.5, 0.5, 0.5], ["Pd", "2h", 0.5, 0.5, 0.2309]], "relaxed_in": "r²SCAN", "starting_structure": "a calculated one from the Alexandria database"}, "values": {"anisotropy_constant_MJ_per_m3": -0.083, "anisotropy_energy_meV_per_magnetic_atom": -0.031, "easy_plane_at_right_angles_to": "c", "direction_is_clear_of_the_k_point_error": true, "orbital_moments_μB": {"spins along c": {"Ti2": -0.01, "Pd1": 0.001, "Pd2": 0.001}, "spins along a": {"Ti2": -0.001, "Pd1": -0.006, "Pd2": 0.003}}}, "ground_state": {"method": "r²SCAN", "program": "dft", "energy_above_hull_meV_per_atom": 13, "magnetic_order": "antiferromagnetic", "kind_of_order_is_decided_in_this_method": false}, "notes_on_the_results": {"notes": ["In the calculated order, spins are parallel out to 9.99 Å, and opposed in all of the Ti2–Ti2 pairs at 10.20 Å and in none at 10.58 Å. An element's sites are numbered as they come in the structure. The real crystal's pattern can be another.", "Spin–orbit coupling is added to the collinear state by second variation. In r²SCAN the spin moments within atomic spheres are Ti2 ±0.85, Pd1 ±0.06, Pd2 ±0.05 μB.", "The spins lie in the plane at right angles to c. Along c they cost 0.0309 meV per magnetic atom more, so K = −0.083 MJ/m³, to within about 0.031 from the k-points and how they are summed.", "In meV per magnetic atom, the energy along a less that along c is made of −0.0358 from spin–orbit coupling in second variation with smearing, +0.0234 from removing the smearing and −0.0185 from the dipolar fields between the atoms (without a sample's shape). Half the change in each element's spin–orbit energy is Ti +0.0096, Mn +0.0015, Pd −0.0490. That splits what two elements cause together equally between them, and would add up to the first part if second order were exact. The shares leave out what removing the smearing adds, so they are at best a rough guide to which element causes the anisotropy.", "Orbital moments are means over a site's atoms, projected on orthogonalised (Löwdin) atomic orbitals, in second variation, and positive where parallel to the atom's spin.", "The dipolar part is summed over the spin density of the run without spin–orbit coupling. It leaves out each atom's field on itself, taking an atom to be all the points that lie nearest to it. With touching spheres as the atoms, it would be −0.0193 meV per magnetic atom, in place of −0.0185.", "In its projected form, r²SCAN sees the spin density only along the direction that is being tested, so a tilt of the spins away from that direction has no exchange field.", "The finest k-mesh has 1,296 points. The directions' energies are summed on it by tetrahedra, which have no smearing but converge more slowly with the k-mesh. The density, the spin and orbital moments and the elements' shares have a Gaussian smearing of 0.1 eV. The PAW data and the cutoff, of 528 eV, are the defaults of the DFT code.", "The remaining notes are on the crystal's structure and ground state.", "The magnetic order is undecided, since the lowest states are too close to rank with confidence."]}, "run_times": {"this_property": ["r²SCAN single point (16 atoms, 162 k-points, spin-polarised): 18 s on 8 vCPUs (Intel Xeon).", "NumPy and SciPy, dipolar sum over the spin density: 6 s on 8 vCPUs (Intel Xeon).", "r²SCAN single point with force-theorem magnetic anisotropy, continued from the converged state, 2 runs (16 atoms, 162 k-points, spin-polarised): 48 s and 3.0 min (1,296-point k-mesh for the non-self-consistent bands) on 8 vCPUs (Intel Xeon).", "Together these used 34 vCPU-minutes."]}}